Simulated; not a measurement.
{"formula": "Ti3W", "space_group": "Fm-3m", "property": "core-level shift in X-ray photoemission", "of": {"line": "Ti 2p", "reference": "titanium, in space group 194"}, "method": {"name": "r²SCAN without spin–orbit coupling, with a core electron lifted to the Fermi level on one atom in a supercell of 32 atoms, and the valence electrons relaxed (ΔSCF), with collinear spins in the supercells of both the crystal and the reference. Our own script subtracts the reference crystal's result", "program": "VASP 6.6.1", "known_error": "Our only tests on magnets were ten lines of Fe, Co, Ni, NiO, Co₃Sn₂S₂, CuBi₂O₄ and VN (to which r²SCAN gives moments), of which divalent Cu's lay 1.5 eV below the measured one, and the others from 0.7 below to 0.4 above, while in ionic oxides without moments most lines were about 1 eV too high. Those tests allowed no spin in the references, or in crystals without moments."}, "notes": ["The sites of Ti are numbered as the structure lists them, and a value without a site is the mean over its atoms.", "A positive shift is a higher binding energy than the reference's. The initial-state part is from the level's depth in the ground state, and the screening part is positive where the hole is screened less well than in the reference. Satellites, vibrations and surfaces are left out.", "The reference was calculated at its measured structure.", "The remaining notes are on the crystal's structure and ground state.", "r²SCAN can give a metal moments that are too large, or that the real one lacks, and can choose the wrong order."], "values": {"binding_energy_from_the_fermi_level_eV": 453.34, "binding_energy_shift_eV": -0.46, "initial_state_part_eV": -0.63, "screening_part_eV": 0.18, "binding_energy_from_the_fermi_level_by_site_eV": {"Ti1": 453.23, "Ti2": 453.4}, "binding_energy_shift_by_site_eV": {"Ti1": -0.57, "Ti2": -0.4}, "initial_state_part_by_site_eV": {"Ti1": -0.56, "Ti2": -0.67}, "screening_part_by_site_eV": {"Ti1": 0.0, "Ti2": 0.27}, "counted_from": "the Fermi level", "reference_counted_from": "the Fermi level"}, "structure": {"cell": {"a": 6.418}, "sites": [["Ti", "4a", 0, 0, 0], ["Ti", "8c", 0.25, 0.25, 0.25], ["W", "4b", 0.5, 0.5, 0.5]], "relaxed_in": "r²SCAN", "starting_structure": "an ordered model of a disordered alloy, made by putting other elements into a structure from the Materials Project or the Crystallography Open Database and relaxing it with the learned potential PET-OMat"}, "ground_state": {"method": "r²SCAN", "program": "our DFT code", "energy_above_hull_meV_per_atom": 81, "magnetic_order": "ferromagnetic"}, "notes_on_the_results": {"notes": ["The spins were started in the crystal's ferromagnetic order. The calculated moment on Ti, if it is real, would split the line into a multiplet. That is left out, since the level is averaged over both spins, so a spectrum's tallest peak may lie elsewhere. The hole changes its atom's valence moment from 1.0 to 2.3 μB at Ti1 and from 0.5 to 1.6 μB at Ti2. A real line then has satellites, and this is the energy of its best screened part.", "In the reference, the hole changes its atom's moment from 0.0 to 2.2 μB, which is part of the screening there.", "The level's depth is from the crystal's own cell, and the screening part from two runs of the supercell with the same settings, with the hole and without. There the hole's atom is a species of its own, and the others may have softer PAW files. In the reference, the hole's atom was started with 2 μB, which lasts only with the hole, and the energy with the hole was minimised directly, since mixing can lose that moment. A first run of the crystal's hole at Ti1, continued from the ground state, left its atom with under 1 μB, so a second was made in the same way as the reference's. That one is 0.90 eV lower, and is the one taken. The times include both. A moment can lower a hole's energy by tenths of an eV, so this shift shouldn't be set beside one that was calculated without spin. No other start or filling of the orbitals was tried. With the hole, the reference's other atoms take moments of up to 0.4 μB, so its energy may depend somewhat on the supercell's size.", "The remaining notes are on the crystal's structure and ground state.", "Another structure of this formula, one from Alexandria in space group P2_1/m, lies 12 meV per atom below the crystal."]}, "run_times": {"this_property": ["VASP, r²SCAN ground state with its core levels, 2 runs: 37 s (2 atoms, 6,776 k-points) and 1.9 min (4 atoms, 15×15×15 k-mesh, spin-polarised) on 16 vCPUs (AMD EPYC).", "VASP, r²SCAN ΔSCF core-level binding energy from a ground state and a core-hole run, 4 runs (4×4×4 k-mesh, spin-polarised): from 15 min (32 atoms) to 47 min (36 atoms) on 16 vCPUs, summing to 1.8 h.", "Together these used 30 vCPU-hours.", "Its runs, timed or not, include those on its reference."]}}